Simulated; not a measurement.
{"formula": "Ti2Rh9Pd", "space_group": "P4/mmm", "property": "optical response and colour of a metal", "method": {"name": "r²SCAN", "program": "dft", "known_error": "In our tests on 21 metals, its reflectance near 633 nm missed the measured one by 4 percentage points in the median, but by 19 to 28 in copper, TiN and AuAl₂, and in an earlier test by 38 in VN."}, "notes": ["The spectrum is that of independent particles, without local fields or spin–orbit coupling. The free electrons' damping isn't calculated, but taken as 0.1 eV. The transitions between bands are smeared by 0.1 eV, and their lifetimes, which would smooth peaks and dips, are left out.", "A reflectance is a flat surface's at normal incidence, and the colour is that of its mirror reflection in daylight. They and ε are means over polarisations. The film is free-standing and has that mean ε, and the sunlight is AM1.5G. The sphere is far smaller than the wavelength, and a value for a range is a mean over photon energy. The dip is the lowest clear local minimum from 390 to 750 nm, and its place is only rough.", "The lowest plasmon is taken as the first energy at which ε₁ rises through zero with an ε₂ under 2, or under 5 if that zero is sharp. The strongest peak of energy loss can lie far higher. Over 8 eV ε₁ often grazes zero, so the plasmon can be many eV wide, and another zero could have counted. Its energy hasn't been tested against measurement."], "values": {"unscreened_plasma_energy_of_free_electrons_eV": 4.84, "least_unscreened_plasma_energy_over_polarisations_eV": 3.63, "polarisation_of_plasmon_and_onset": "across c", "lowest_plasmon_eV": 9.28, "interband_onset_eV": null, "reflectance_percent": {"450 nm": 68, "550 nm": 70, "633 nm": 71, "650 nm": 70}, "permittivity_at_633_nm": {"ε1": -14, "ε2": 42}, "dip_in_reflectance": {"wavelength_nm": 480, "reflectance_percent": 67}, "interband_ε2": {"0.5 eV": 151, "0.75 eV": 106, "1 eV": 77, "1.25 eV": 60, "1.5 eV": 44, "2 eV": 40, "3 eV": 25, "5 eV": 5.9}, "plasmonic_quality_−ε1/ε2_at_633_nm": 0.33, "colour_CIELAB": {"L*": 87, "a*": 0, "b*": 2, "C*": 2}, "sunlight_absorbed_by_an_opaque_piece_percent": 27, "daylight_through_a_10_nm_film_percent": 10, "width_of_hyperbolic_range_eV": 0.0, "absorption_of_a_small_sphere_in_water_um2_per_um3": {"400 to 700 nm": 7.9, "700 to 1350 nm": 2.5}, "mean_interband_ε2_from_800_to_2500_nm": 82}, "structure": {"cell": {"a": 3.818, "c": 11.504}, "sites": [["Ti", "2g", 0, 0, 0.3339], ["Rh", "1c", 0.5, 0.5, 0], ["Rh", "2e", 0, 0.5, 0.5], ["Rh", "2h", 0.5, 0.5, 0.3343], ["Rh", "4i", 0, 0.5, 0.1698], ["Pd", "1a", 0, 0, 0]], "relaxed_in": "r²SCAN", "starting_structure": "a calculated one from the Alexandria database"}, "ground_state": {"method": "r²SCAN", "program": "dft", "energy_above_hull_meV_per_atom": 31, "magnetic_order": "none"}, "notes_on_the_results": {"notes": ["The free electrons' plasma energy is 4.84 eV (5.3 across c and 3.6 along c). The plasmon is given for light polarised across c, where the crystal conducts best. With the transitions between bands, the lowest plasmon lies at 9.28 eV, where that polarisation's ε₁ rises through zero and ε₂, with the free electrons' part, is 1.2.", "For light polarised across c, the ε₂ of the transitions between bands is already over 1 at 0.3 eV, the lowest energy that is looked at, so no onset is given. A clear window, in which it stays under 1 just above the plasmon, is looked for only where the plasmon lies under 5 eV.", "The absorption of a small sphere of it in water has no strong, clear peak between 0.5 and 5 eV, but rises to 70 μm² per μm³ by 5 eV. The sphere's plasmon needs ε₁ near −3.5 and a small ε₂."]}, "run_times": {"this_property": ["r²SCAN single point with independent-particle optics (12 atoms, 384 k-points, 192-point k-mesh for the optics, 215 bands, k·p interpolation between the k-points): 3.2 min on 4 vCPUs (Intel Xeon)."]}}